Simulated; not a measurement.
{"formula": "ScTeI", "space_group": "Pmmn", "property": "electric field gradients and quadrupole couplings", "method": {"name": "r²SCAN+rVV10", "program": "dft", "known_error": "In our tests on 74 crystals, 83 quadrupole couplings of various elements lay typically 10% from the measured ones, and within 25% four times in five, though small ones can be far off."}, "notes": ["The gradients are for atoms at rest. Vzz is the tensor's principal value of largest size. A coupling is the size of eQVzz/h, for the isotope's tabulated quadrupole moment Q (Stone, IAEA, INDC(NDS)-0833, 2021).", "Spin–orbit coupling is left out, which can move the gradients at and beside Te and I. In our tests it moved some heavy elements' by next to nothing, and Bi's in Bi₂Se₃ by over half.", "The remaining notes are on the crystal's structure and ground state.", "With spin–orbit coupling a gap in r²SCAN+rVV10 is usually too narrow, so it needn't be nearer the real one than the gap without."], "caution": "The crystal's structure or ground state is in some doubt; see the notes after the results.", "structure": {"origin_choice": 2, "cell": {"a": 4.083, "b": 5.824, "c": 8.488}, "sites": [["Sc", "2a", 0.25, 0.25, 0.1288], ["Te", "2b", 0.25, 0.75, 0.1158], ["I", "2b", 0.25, 0.75, 0.6305]], "relaxed_in": "r²SCAN+rVV10", "starting_structure": "a calculated one, made by putting other elements into a structure from the Materials Project or the Crystallography Open Database and relaxing it with the learned potential PET-OMat"}, "values": {"sites": {"Sc": {"Vzz_1e21_V_per_m2": 1.34, "asymmetry": 0.43, "isotope": "45Sc", "quadrupole_coupling_size_MHz": 7.11, "highest_NQR_line_MHz": 1.49}, "Te": {"Vzz_1e21_V_per_m2": 5.21, "asymmetry": 0.54}, "I": {"Vzz_1e21_V_per_m2": -18.2, "asymmetry": 0.19, "Vzz_axis": "along b", "isotope": "127I", "quadrupole_coupling_size_MHz": 302, "highest_NQR_line_MHz": 89.9}}}, "ground_state": {"method": "r²SCAN+rVV10", "program": "dft", "energy_above_hull_meV_per_atom": 5, "magnetic_order": "none"}, "notes_on_the_results": {"notes": ["By Löwdin's projections, I's p orbital along the axis of Vzz holds 1.86 electrons, and the two across it 1.74 each on average. These counts move charge from anions to cations, so they compare only between sites with like neighbours, and to about 0.03 electron. In our tests an imbalance of under 0.2 electron followed the gradient poorly.", "The remaining notes are on the crystal's structure and ground state.", "At its size, the gap in r²SCAN+rVV10 is typically 20 to 40% too narrow, by our tests, and can be under half the real one."]}, "run_times": {"this_property": ["r²SCAN+rVV10 single point with electric field gradients (6 atoms, 210 k-points): 15 s on 4 vCPUs (Intel Xeon).", "r²SCAN+rVV10 single point (6 atoms, 210 k-points): 18 s on 4 vCPUs (Intel Xeon).", "Together these used 2.2 vCPU-minutes."]}}